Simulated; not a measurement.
{"formula": "CrRuO4", "space_group": "Cmmm", "property": "magnetic ordering temperature, exchange couplings and magnons", "method": {"name": "r²SCAN linear response, with a classical Monte Carlo", "program": "The DFT code and UppASD 6.0.2"}, "notes": ["The spins are turned slightly, with all the electrons free to relax, and the energy is mapped on E = −Σ J e·e over pairs of unit vectors, so a positive J favours parallel spins.", "In a ferrimagnet the Curie–Weiss temperature describes only the susceptibility far above the transition, and says little about the transition itself.", "The response leaves out the U with which the crystal was relaxed.", "The Curie–Weiss temperature is much rougher than an ordering temperature, and can have the wrong sign where couplings compete.", "A coupling's neighbours are the number of such pairs that an atom of its first site has, on average.", "An element's sites are numbered as they come in the structure.", "The remaining notes are on the crystal's structure and ground state.", "r²SCAN+U can choose the wrong magnetic order, or give one to a crystal that really has none."], "caution": "Some of these results are doubtful; see the notes after them.", "values": {"curie_temperature_K": 447, "mean_field_temperature_K": 583, "curie_weiss_temperature_K": -310, "model_keeps_the_order": true, "magnon_bandwidth_meV": 188, "mean_spins_with_what_they_induce_μB": {"Cr": 2.25, "Ru": 2.12}, "chief_couplings": [{"pair": "Cr–Cr", "distance_Å": 2.95, "neighbours": 2, "spins": "parallel", "J_meV": 25.1}, {"pair": "Ru–Ru", "distance_Å": 2.95, "neighbours": 2, "spins": "parallel", "J_meV": 5.2}, {"pair": "Ru–Ru", "distance_Å": 4.54, "neighbours": 4, "spins": "parallel", "J_meV": -5.0}, {"pair": "Ru–Ru", "distance_Å": 5.89, "neighbours": 2, "spins": "parallel", "J_meV": 9.5}, {"pair": "Cr–Ru", "distance_Å": 3.51, "neighbours": 4, "spins": "opposed", "J_meV": -12.5}, {"pair": "Cr–Ru", "distance_Å": 3.56, "neighbours": 4, "spins": "opposed", "J_meV": -19.6}, {"pair": "Cr–Ru", "distance_Å": 5.48, "neighbours": 4, "spins": "opposed", "J_meV": 2.9}]}, "structure": {"cell": {"a": 6.368, "b": 6.486, "c": 2.945}, "sites": [["Cr", "2a", 0, 0, 0], ["Ru", "2c", 0.5, 0, 0.5], ["O", "4h", 0.1955, 0, 0.5], ["O", "4i", 0, 0.2987, 0]], "relaxed_in": "r²SCAN+U (U = 1 eV on Cr)", "starting_structure": "a calculated one from the Open Quantum Materials Database"}, "ground_state": {"method": "r²SCAN+U", "program": "dft", "energy_above_hull_meV_per_atom": 7, "magnetic_order": "ferrimagnetic"}, "notes_on_the_results": {"notes": ["An oxide or a halide without a gap is often a false metal, whose couplings can be far from the real crystal's.", "In this calculation it is a metal. The moments on O1 (0.10 μB) and O2 (0.19 μB) count as induced, and not as spins. Induced moments are by Hirshfeld's partitioning.", "All of one atom's couplings add up to: Cr +148, Ru +153 meV. In such a sum each counts as positive where it favours this order. The model fades them out between 12 and 24 Å, and each sum is of the faded ones, though the chief couplings are given whole. Couplings that aren't listed change these sums markedly. In the model, parallel spins lie 115 meV per spin above this order, with the structure held.", "In the model this order is stable against every small turn, so no spiral, canting or other order lies lower.", "The magnons are from linear spin-wave theory without anisotropy, and the long waves' energy doesn't go as the square of their wavevector, so no stiffness is given for them. The higher magnons would be broadened by the electrons' spin flips.", "The response is on a k-mesh of 1,458 points, with a smearing of 0.1 eV.", "A metal's distant couplings converge slowly. In our test on 142 metals of up to 16 atoms, by the force theorem, a k-mesh 1.5 times as fine, with the couplings faded out by 36 Å, changed the mean-field temperature by a median 1%. It changed those stiffnesses and magnon speeds that we would give as values by a median 3%, and one in ten by over 14%, and it reversed the order's stability against small turns in 9 of the metals.", "The remaining notes are on the crystal's structure and ground state.", "The crystal comes out as a metal with its U, which suits insulators: a U favours moments, and an order of charges or orbitals that would open a gap can be missed.", "The ground state leaves out spin–orbit coupling, which is strong on Ru, and can change or remove the moments, and with them the order and any gap."]}, "run_times": {"this_property": ["r²SCAN single point (6 atoms, 216 k-points, spin-polarised, light settings): 9 s on 4 vCPUs (AMD EPYC).", "r²SCAN single point with exchange couplings (6 atoms, 1,458 k-points, spin-polarised): 9.8 min on 4 vCPUs (Intel Xeon).", "UppASD, classical Heisenberg Monte Carlo temperature scan with the model's ground state and spin waves (2 spins and 1,928 couplings per cell, supercells of some thousands of spins): 5.3 min on 4 vCPUs (AMD EPYC).", "Together these used 61 vCPU-minutes."]}}